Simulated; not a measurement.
{"step": "SiCl3OC(CH3)(CHC(CH3)(O))* → acac* + SiCl3*", "abbreviations": {"acac": "acetylacetonate, C5H7O2"}, "face": "CsCl-type RuSi(110)", "about": "Part of a network of reactions for the thermal atomic layer deposition of RuSi on itself. The slab was cut from the crystal at rev-vdW-DF2's lattice (a = 2.931 Å), and is 6.3 Å thick, with its lowest 50% of atoms held and Ru and Si outermost. In rev-vdW-DF2 it had the lowest surface energy of 8 endings of 5 low-index faces that aren't polar, each in its smallest cell, at chemical potentials midway between those of the film's equilibria with its two neighbouring solids. In rev-vdW-DF2's tests of this slab with Cl, CO and an adatom, a finer k-mesh than the energies' moved an energy of adsorption by up to 0.03 eV (1.5%), a wider cell (where the site was the same) by 0.02 eV (1.1%), and more held layers by 0.04 eV (2.2%), where the percentages are of those energies' mean size. The film is taken to be this form of the crystal, though it may grow in another, or be amorphous.", "method": "Plane-wave PAW DFT in our DFT code. rev-vdW-DF2 made the structures and vibrations, from starts that learned potentials proposed, and r²SCAN+rVV10, optB88-vdW and RPBE are single points on those structures. optB88-vdW is close kin to rev-vdW-DF2, so their agreement shows little, and RPBE has no dispersion, so it binds large fragments too weakly. A star marks what is adsorbed. Each fragment is alone in its cell on a clean face, where a film that grows is crowded and rough. Energies are electronic, with no zero-point energy unless they say so. The slab is Ru56Si56, with its lowest 56 atoms held, in a cell of 1.70 nm² by 25 Å, with a dipole correction. Its k-mesh is 2×2 shifted for structures and 3×3 for energies, which are extrapolated from a Gaussian smearing of 0.2 eV. Each energy had a search for lower electronic states. rev-vdW-DF2's also tested for a magnet, and the other methods have spin only where it found one. Wavenumbers are with the slab held still, so by the reduced mass the stretch of a bond to one of its atoms is too low, by up to about half where that atom is much the lighter. Reactants and products are each at their lowest found, and apart, from runs that aren't among those timed here. For a metal complex that any cycle doses, a whole silane, H2, O2, O3 and N2O, that is only among the forms in which it lands from the gas. Free molecules and solids were relaxed in rev-vdW-DF2 too, in cells and meshes of their own, and each method has one cutoff for them and the slab. Atoms count as bonded within 1.22 times the sum of their covalent radii plus 0.1 Å, and hollows of different stacking aren't told apart.", "search": "The learned potential PET-MAD began 18 scans and 40 guesses with the bonds half made, and refined the lowest. Another learned potential climbed from 32 copies of the lowest tops. DFT tried 2 of the lowest paths, and a lower one may exist. Moves between sites and conformers are taken to be faster than the step. One calculator jumped between all these structures, which is the likely cause of any warning on its trajectory's energy.", "known_errors": ["Against 15 barriers of small molecules on Ru, Rh, Ir and NiAl, derived from measurements (three are those of functionals that match molecular beams, one of them RPBE), the mean absolute error was 0.41 eV (46% of the mean size) in rev-vdW-DF2, 0.50 (55%) in r²SCAN+rVV10, 0.35 (39%) in optB88-vdW and 0.16 (18%) in RPBE. On average rev-vdW-DF2 put the 7 from the gas 0.56 eV (77%) too low, the 5 splittings on the surface 0.29 eV (31%) too low and the 3 recombinations 0.28 eV (22%) too high. In rev-vdW-DF2, 29 differences between them of over 0.2 eV (0.87 on average) were 58% off, and 86% had the right sign. So rev-vdW-DF2 missed our pass mark (0.2 eV and 25%, with differences under 50% off and 85% right in sign). RPBE met it. Trends between faces are barely tested. No measured case had a halogen, a precursor or a large ligand, or was on Mo or a silicide.", "A random 162 steps were searched again on PET-MAD alone, about three times as hard and from another seed. In rev-vdW-DF2 its top was over 0.1 eV lower (about 14% of a typical barrier) in 24, and that much higher in 11. Only 10 of the lower ones were converged saddles that lead to the products, and those were at most 0.5 eV lower.", "As a test of the program alone, VASP made r²SCAN+rVV10 single points on the same structures for 1099 steps of smaller fragments without spin. Its barriers differed from our DFT code's by a mean 0.004 eV (0.6% of their mean size), and by at most 0.03."], "outcome": "The top is a saddle that was converged on DFT's forces, with a negative curvature along its mode. DFT relaxations from its two sides gave the structures before and after it. Those could stop at 0.05 eV/Å, so either may be a shelf and no true minimum. It's the highest point of a path of several stages, not all of which DFT followed. The reactants are still whole on both sides of this saddle, so it only changes how they're bound. A further search went on from there towards the products, and its top lies 0.43 eV lower in rev-vdW-DF2, though that is no converged saddle.", "top_above_the_reactants_eV": {"rev-vdW-DF2": 0.69, "r²SCAN+rVV10": 0.71, "optB88-vdW": 0.79, "RPBE": 1.19, "range": "0.50 eV, 59% of their mean size (0.10 eV without RPBE)"}, "top_above_the_free_molecule_eV": {"rev-vdW-DF2": -0.5, "r²SCAN+rVV10": -0.52, "optB88-vdW": -0.54, "RPBE": 1.95, "range": "2.49 eV, 284% of their mean size (0.04 eV without RPBE)", "signs": "differ, but only by RPBE's"}, "reaction_energy_eV": {"rev-vdW-DF2": -0.67, "r²SCAN+rVV10": -0.7, "optB88-vdW": -0.57, "RPBE": -0.7, "range": "0.13 eV, 20% of their mean size (0.13 eV without RPBE)", "signs": "agree"}, "rates": {"about": "By transition-state theory, at kT/h over the highest in free energy of the top and the two sides, with no tunnelling, diffusion or count of equivalent paths. Where two fragments meet, a constant is per site, and is to be multiplied by both coverages. The adsorbate's atoms vibrate harmonically on a rigid slab, with imaginary modes and those under 50 cm⁻¹ raised to that, which understates the entropy of what is loosely bound.", "°C": [200, 300, 400], "forward": {"rev-vdW-DF2_zero_point_change_to_the_top_eV": -0.05, "rev-vdW-DF2_prefactor_over_the_top_at_300_°C_per_s": "2.6e+12", "log10_rate_constant_per_s": {"rev-vdW-DF2": [5.5, 6.7, 7.6], "r²SCAN+rVV10": [5.3, 6.6, 7.5], "optB88-vdW": [4.5, 5.9, 6.9], "RPBE": [0.2, 2.4, 3.9], "range": [5.3, 4.3, 3.7], "range_without_RPBE": [1.0, 0.8, 0.7]}}, "backward": {"rev-vdW-DF2_zero_point_change_to_the_top_eV": -0.02, "rev-vdW-DF2_prefactor_over_the_top_at_300_°C_per_s": "4.2e+11", "log10_rate_constant_per_s": {"rev-vdW-DF2": [-2.8, -0.3, 1.5], "r²SCAN+rVV10": [-3.2, -0.6, 1.2], "optB88-vdW": [-2.7, -0.2, 1.6], "RPBE": [-8.3, -4.8, -2.4], "range": [5.6, 4.6, 4.0], "range_without_RPBE": [0.5, 0.4, 0.4]}}, "from_the_gas": {"about": "Of an ideal gas that is trapped at every collision, and then either leaves or takes this step, on 15 sites a nm².", "collisions_per_site_and_s_at_10_Pa": [5300.0, 4800.0, 4400.0], "log10_chance_per_collision": {"rev-vdW-DF2": [-2.0, -2.9, -3.4], "r²SCAN+rVV10": [-1.7, -2.6, -3.3], "optB88-vdW": [-1.5, -2.5, -3.1], "RPBE": [-28.1, -24.4, -21.8], "range": [26.6, 21.9, 18.7], "range_without_RPBE": [0.5, 0.4, 0.3]}}}, "in_rev-vdW-DF2": {"apart": {"SiCl3OC(CH3)(CHC(CH3)(O))*": "O to 1 Si; C to 1 Ru (×2)", "acac*": "O to 1 Ru; C to 1 Ru (×2); O to 1 Si", "SiCl3*": "Cl to 1 Ru; Si to 1 Ru"}, "along_the_path": {"before": {"eV_against_the_top_on_the_structures_mesh": -0.68, "parting_O14–Si15_Å": 1.62, "bonded": "O to 1 Si; C to 1 Ru (×2)"}, "top": {"eV_against_the_top_on_the_structures_mesh": 0.0, "parting_O14–Si15_Å": 1.71, "bonded": "O to 1 Si (×2); C to 1 Ru (×2); Si to 1 Ru; Cl to 1 Ru"}, "after": {"eV_against_the_top_on_the_structures_mesh": -0.43, "parting_O14–Si15_Å": 1.84, "bonded": "O to 1 Si (×2); C to 1 Ru (×2); Si to 1 Ru and 1 Si; Cl to 1 Ru (×2)"}}, "at_the_top": {"bonds_to_the_slab_Å": {"O6–Si(s)": [1.77], "C7–Ru(s)": [2.33], "C9–Ru(s)": [2.19], "O14–Si(s)": [1.87], "Si15–Ru(s)": [2.99], "Cl17–Ru(s)": [2.63]}, "own_bonds_Å": {"C1–C5": 1.49, "C5–O6": 1.33, "C5–C7": 1.4, "C7–C9": 1.51, "C9–C10": 1.51, "C9–O14": 1.56, "O14–Si15": 1.71, "Si15–Cl16": 2.07, "Si15–Cl17": 2.12, "Si15–Cl18": 2.08}, "bader_charge_e": -1.31, "bader_charges_e": {"C1": 0.02, "C5": 0.58, "O6": -1.32, "C7": -0.11, "C9": 0.14, "C10": 0.03, "O14": -1.44, "Si15": 2.69, "Cl16": -0.71, "Cl17": -0.68, "Cl18": -0.72}, "work_function_eV": {"clean": 5.13, "with_it": 4.56}, "d_band_centre_of_the_bonded_atoms_when_clean_eV": -1.32, "largest_move_of_a_slab_atom_Å": 0.52, "wavenumbers_cm-1": "117i 46 50 80 96 99 118 136 139 151 183 191 197 210 231 251 266 288 306 362 399 424 446 471 504 522 555 601 625 678 801 880 920 995 995 1001 1054 1137 1185 1317 1345 1351 1403 1410 1419 1428 1481 2922 2936 2972 3008 3024 3035 3040", "structure_Å": "C1 0.00 0.00 3.27; H2 0.09 -1.00 2.81; H3 0.47 -0.07 4.27; H4 -1.06 0.26 3.39; C5 0.74 1.02 2.48; O6 2.00 0.69 2.17; C7 0.24 2.28 2.16; H8 -0.72 2.49 2.64; C9 1.15 3.46 1.95; C10 2.08 3.81 3.10; H11 1.55 3.82 4.07; H12 2.57 4.78 2.93; H13 2.86 3.04 3.15; O14 0.10 4.60 1.76; Si15 -1.17 5.41 2.58; Cl16 -0.50 7.36 2.73; Cl17 -3.29 5.43 2.53; Cl18 -0.98 4.63 4.49; Si(s) 2.33 1.00 0.46; Ru(s) -0.30 1.83 -0.06; Ru(s) 2.07 3.43 -0.03; Si(s) -0.32 4.41 -0.05; Ru(s) -2.64 5.20 -0.02"}}, "notes": ["SiCl3OC(CH3)(CHC(CH3)(O))* is taken as it lands from the gas, with no full bond from its Si to the slab. A form with one may be much lower, and may be the one in which it lands on another face.", "Whatever has over nine atoms other than H is in a wider cell than the rest. Each energy is taken against its own cell's clean slab.", "In RPBE the reactant lies above the free molecule at this structure, so that method's rates here mean little."], "run_times": ["a search for a fragment's poses with the learned potential PET-MAD (130 atoms): 980 s on 16 vCPUs (AMD EPYC).", "a search for a step's saddles with the learned potential PET-MAD, 2 runs (130 atoms): 1,113 to 1,757 s each on 16 vCPUs (AMD EPYC, Intel Xeon).", "rev-vdW-DF2 search for a saddle and its ends in our DFT code, with the learned potential PET-MAD choosing the steps, 2 runs (130 atoms): 1,124 to 3,261 s each on 16 vCPUs (AMD EPYC).", "rev-vdW-DF2 relaxation of a slab in our DFT code (112 atoms): 51 s on 16 vCPUs (AMD EPYC).", "rev-vdW-DF2 single point on a slab in our DFT code, with a search for lower electronic states, 3 runs (112 to 130 atoms): 32 to 989 s each on 16 vCPUs (AMD EPYC, Intel Xeon).", "r²SCAN+rVV10 single point on a slab in our DFT code, with a search for lower electronic states, 2 runs (112 to 130 atoms): 232 to 270 s each on 16 vCPUs (AMD EPYC).", "optB88-vdW single point on a slab in our DFT code, with a search for lower electronic states, 2 runs (112 to 130 atoms): 64 to 98 s each on 16 vCPUs (AMD EPYC).", "RPBE single point on a slab in our DFT code, with a search for lower electronic states, 2 runs (112 to 130 atoms): 51 to 65 s each on 16 vCPUs (AMD EPYC).", "searches for saddles and their ends with a learned potential, and not DFT (130 atoms): 26 s on one shared H100.", "rev-vdW-DF2 force constants of an adsorbate by finite differences in our DFT code, 3 runs (130 atoms): 1,129 to 4,266 s each on 16 vCPUs (AMD EPYC, Intel Xeon)."]}